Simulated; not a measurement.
{"film": "amorphous In–Ga–Zn oxide (In:Ga:Zn = 2:1:1)", "defect": "one added H", "method": "Plane-wave PAW DFT in VASP 6.6.1, with the potentials In_d, Ga_d_GW, Zn, O and H, at 450 eV, in a periodic amorphous cell of about 72 metal atoms, made self-consistent at the one k-point (¼, ¼, ¼). Each run begins with a rough one in PBEsol, which in a charged cell gives a BRMIX warning, as it starts from neutral atoms. Every run is a single point at a structure that r²SCAN relaxed in our DFT code, in a cell that a learned potential had quenched. A defect's structure is a minimum from a search about one site. It needn't be the lowest there, nor its charge the stable one. The cell has one defect for about 100 O, and a uniform background cancels any charge. Its O are matched to the perfect film's by the least movement, which also names any vacant site, and a distance from the defect is from the nearest of that site and its H. r²SCAN and LAK are meta-GGAs, and HSE06 is a screened hybrid. A quadrupole coupling, as NMR sees it, is C_Q = eQV_zz/h, where V_zz is the largest principal value in size of the electric field gradient at the nucleus, with the atoms at rest and no spin. η is that tensor's asymmetry, from 0 to 1, and near 1 the sign of C_Q means little. Q is 2.85783 for ²H, −25.58 for ¹⁷O, 772 for ¹¹⁵In, 107 for ⁷¹Ga and 122 for ⁶⁷Zn, in mb (Pyykkö, Mol. Phys. 116, 1328, 2018), the last good to 8%. The cores are frozen, so their polarisation is left out. The atoms described are any H, any hydroxyl's O, the nearest metal to any H on metal and, where electrons are trapped, the nearby metal or pair of metals whose spheres gain most s electrons in r²SCAN. Beside an H, those must also match the metals that hold the electrons in our DFT code. If that leaves no O or no metal, the most changed one is added, which is that within 4 Å whose 1s level the defect moves most, up or down. In, Ga and Zn count as bonded to O within 2.65, 2.35 and 2.5 Å, and to H within 2.45, 2.2 and 2.25, and H to O within 1.3.", "film's_making": "The film is modelled by 8 cubic, periodic and stoichiometric cells of 171 atoms, with no surface and no hydrogen of their own. A learned potential cooled each from a melt, at 10 K/ps from 1,900 to 700 K, at no pressure. r²SCAN relaxed the cells to zero pressure, though a cube keeps a shear stress of about 1 GPa, and aged them: it put a vacancy (neutral, and +2) or a proton at each O, or a hydride beside each metal atom, relaxed, undid that and relaxed again, and kept any form that was over 0.04 eV lower with no O–O or metal–metal bond. A wider search can still find lower ones. A sputtered or ALD film isn't made so, and its structure may differ.", "known_errors": "Against PySCF's r²SCAN with all electrons in 11 small molecules, the gradients at In, Ga and Zn were on average 10 to 12% too small with the usual potentials, and 2 to 4% with semicore ones, which free the next s and p shells. With either they were about 4% too small at O, and 3% too large at H. In four cells of amorphous InGaZnO₄, semicore potentials raised In's by 10%, Ga's by 9% and Zn's by 4%. No value here is corrected for that. In five defects' cells with the usual potentials, a cutoff of 600 eV or four k-points moved an element's in r²SCAN by under 1% on average. No larger cell was tried, and no second code has repeated a film.", "lab_check": "Against seven measured couplings of Zn, Ga and O in crystalline oxides and hydroxides, r²SCAN's median miss was 20%, which misses our bar of 15%, LAK's 20% and HSE06's 18%. r²SCAN's were 20 to 26% too small at three Ga, 43% at the one Zn, and up to 17% too large at three O. With semicore potentials, which we tried afterwards, its median miss was 18%. We found none at In or H, or in a film.", "series": "Quadrupole couplings: added H atoms in amorphous In–Ga–Zn oxide (In:Ga:Zn = 2:1:1)", "cell": {"name": "cell 1, site 106", "atoms_with_no_defect": "In36 Ga18 Zn18 O99", "side_Å": 13.07, "film's_density_g/cm³": 6.1}, "charge": "−1", "hydrogen_is": "a hydroxyl", "atoms_within_4_Å_of_the_defect_or_described_below,_by_their_numbers_in_this_cell,_xyz_in_Å": "H 171: 0.00 0.00 0.00; O 162: 0.61 -0.31 0.74; O 112: -1.24 0.67 -0.87; In 23: 1.44 1.53 1.45; In 26: -0.61 -1.26 2.20; Ga 37: -2.52 -0.61 -0.50; O 134: -1.85 -1.93 0.60; O 93: 2.41 1.32 -0.56; O 152: -1.75 0.74 2.15; In 5: -1.88 2.24 0.42; O 106: 0.16 2.91 0.55; In 13: 2.77 -1.33 -0.10; Zn 56: -1.61 1.24 -2.73; In 7: 1.60 2.51 -1.95; O 143: 0.06 -2.37 -2.75; O 124: -2.86 -1.49 -2.04; O 79: -3.79 0.44 0.36; O 114: 1.01 -1.23 3.58; O 104: -0.22 2.64 -2.90", "about_this_form": ["In r²SCAN this form's highest filled level lies over the conduction edge or within 0.3 eV of it, so in a larger cell the band may take its electrons.", "Its H is bonded as at charge +1, and metals nearby trap the two further electrons. Except in Ga-rich films with no In, such forms nearly always lie over their site's form at +1 in HSE06, even with the Fermi level at the conduction edge.", "The film doesn't go back once this defect is undone, so its changes include a lasting rearrangement."], "nuclei": [{"nucleus": "²H of atom 171", "is": "a hydroxyl's H", "neighbours_(and_how_many_O_each_metal_has)": "nearest O at 1.005 and 1.66 Å; its O has In at 2.13 Å (5 O), In at 2.13 Å (6 O), In at 2.53 Å (3 O)", "C_Q_MHz": {"r²SCAN": 0.183, "LAK": 0.181, "HSE06": 0.184}, "η": {"r²SCAN": 0.05, "LAK": 0.06, "HSE06": 0.05}}, {"nucleus": "¹⁷O of atom 162", "is": "a hydroxyl's O", "neighbours_(and_how_many_O_each_metal_has)": "In at 2.13 Å (5 O), In at 2.13 Å (6 O), In at 2.53 Å (3 O); H at 1.005 Å", "from_the_defect_Å": 1.0, "in_the_perfect_film": "In at 2.07 Å (5 O), In at 2.12 Å (6 O), In at 2.15 Å (6 O)", "moved_from_there_Å": 0.77, "in_the_perfect_film_in_r²SCAN": {"C_Q_MHz": -5.16, "η": 0.91}, "C_Q_MHz": {"r²SCAN": -3.92, "LAK": -4.23, "HSE06": -3.96}, "η": {"r²SCAN": 0.42, "LAK": 0.4, "HSE06": 0.52}}, {"nucleus": "¹¹⁵In of atom 13", "is": "a metal with a share of the trapped electrons", "neighbours": "O at 2.10, 2.27 and 2.53 Å; nearest metal Zn at 2.60 Å", "from_the_defect_Å": 3.08, "in_the_perfect_film": "O at 2.07, 2.09, 2.18, 2.18 and 2.31 Å; nearest metal Zn at 2.94 Å", "moved_from_there_Å": 1.3, "s_electrons_gained_in_r²SCAN": 0.29, "in_the_perfect_film_in_r²SCAN": {"C_Q_MHz": -250, "η": 0.45}, "C_Q_MHz": {"r²SCAN": -384, "LAK": -386, "HSE06": -414}, "η": {"r²SCAN": 0.33, "LAK": 0.31, "HSE06": 0.34}}], "other_atoms_within_4_Å": {"columns": "the atom (and its neighbours), its distance from the defect in Å, C_Q in MHz in the perfect film in r²SCAN, the same here in r²SCAN, LAK and HSE06, and η here in r²SCAN", "rows": ["O 112 (InGaZn) 1.66 2.20 1.54 1.41 1.67 0.41", "In 23 (5 O, was 6 O) 2.55 224 -196 -195 -208 0.87", "In 26 (6 O) 2.61 122 195 193 205 0.10", "Ga 37 (4 O) 2.64 17.0 -11.3 -11.2 -11.7 0.82", "O 134 (InGa2) 2.74 5.22 5.06 4.64 5.32 0.57", "O 93 (In2Ga, was In3Ga) 2.81 3.66 -3.66 -3.43 -3.86 0.64", "O 152 (In3Zn) 2.87 2.44 -1.05 -0.99 -1.18 0.19", "In 5 (6 O) 2.95 -175 -189 -188 -200 0.51", "O 106 (In3, was In4) 2.96 -1.46 4.59 4.23 4.87 0.06", "Zn 56 (4 O) 3.40 17.2 18.4 18.6 18.5 0.49", "In 7 (4 O, was 5 O) 3.56 -232 -325 -321 -349 0.15", "O 143 (Ga2Zn) 3.63 3.79 4.37 4.03 4.55 0.47", "O 124 (InGaZn) 3.82 5.44 5.46 5.08 5.67 0.52", "O 79 (In2GaZn) 3.83 4.44 4.33 4.12 4.43 0.95", "O 114 (In2Ga) 3.91 5.07 4.78 4.36 5.08 0.20", "O 104 (In2Zn) 3.93 -2.66 3.64 3.48 3.81 0.87"]}, "run_times": ["r²SCAN ground state, with core levels and field gradients, in VASP, 2 runs (171 to 172 atoms): 657 to 827 s each on 16 vCPUs (AMD EPYC, Intel Xeon).", "LAK ground state, with core levels and field gradients, in VASP (172 atoms): 1,002 s on 16 vCPUs (AMD EPYC).", "HSE06 ground state, with core levels and field gradients, in VASP (172 atoms): 4,333 s on 16 vCPUs (AMD EPYC)."]}